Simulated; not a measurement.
{"formula": "Ni2InSn", "space_group": "Pmmn", "property": "relaxed structure and formation energy", "method": {"name": "r²SCAN", "program": "dft", "known_error": "On alloys and other crystals with few anions or none in our tests, it missed measured formation enthalpies by 0.05 eV per atom and volumes by 1.5% on average. Its competing phases and elements may have used any of our builds. Put on one zero, their energies agreed within 0.13 meV per atom in nine of ten, but about one magnetic run in fifty ended in another state."}, "notes": ["A learned potential took the relaxation's first steps, and DFT finished it. No distortion of lower symmetry was looked for, except any that an order of spins or orbitals brings, so the crystal may be unstable against one.", "The values with spin–orbit coupling rest on a further run, with no atom moved. All the others leave it out.", "The hull is built from a list of measured and predicted phases of these elements, in the same method. Most of those were relaxed by a learned potential and then loosely by DFT, which in a few left the potential's cell as it was.", "In our tests the cohesive energies of 22 transition metals missed by 0.4 eV per atom on average, and a compound carries its elements' errors in proportion.", "The states at the Fermi level are averaged over about 0.1 eV.", "r²SCAN puts grey tin, the reference for Sn, about 0.1 eV per atom too far below white tin, the metal (against the real difference in Mehl et al., arXiv:2010.07168). So a metal's formation energy can be about 0.1 eV too high for each Sn atom, as our fit to measured intermetallics also finds, with a wide scatter. That changes its energy above the hull only where elemental Sn is a competing phase."], "values": {"formation_energy_eV_per_atom": -0.136, "energy_above_hull_meV_per_atom": 107, "cohesive_energy_eV_per_atom": 3.88, "band_gap_eV": 0.0, "states_at_fermi_level_per_eV_per_atom": 0.48, "unenhanced_sommerfeld_coefficient_mJ_per_K2_per_mol_of_atoms": 1.12, "density_g_per_cm3": 8.5, "volume_Å3_per_atom": 17.15, "magnetic_order": "none", "formation_energy_with_spin_orbit_eV_per_atom": -0.136, "band_gap_with_spin_orbit_eV": 0.0, "states_at_fermi_level_with_spin_orbit_per_eV_per_atom": 0.48, "dimensions_of_bonding": 3, "is_polar": false, "nearest_neighbours_Å": {"Ni–Ni": 2.51, "Ni–Sn": 2.58, "Ni–In": 2.65}, "neighbours": {"Ni": "2 Ni at 2.51 and 2.54 Å, 3 Sn at 2.58 Å and 3 In at 2.65 Å", "In": "6 Ni at 2.65 Å", "Sn": "6 Ni at 2.58 Å"}, "shortest_distances_of_other_pairs_Å": {"In–Sn": 3.38, "In–In": 3.4, "Sn–Sn": 3.44}, "lowest_mixture_of_other_formulas": [{"formula": "Ni12In5Sn7", "space_group": "Pmm2", "share_of_atoms": 0.5, "formation_energy_eV_per_atom": -0.233, "structure_is_from": "our own calculations"}, {"formula": "Ni12In7Sn5", "space_group": "Pmm2", "share_of_atoms": 0.5, "formation_energy_eV_per_atom": -0.24, "structure_is_from": "our own calculations"}], "energy_above_that_mixture_meV_per_atom": 101}, "structure": {"origin_choice": 2, "cell": {"a": 3.985, "b": 5.045, "c": 6.825}, "sites": [["Ni", "4e", 0.25, 0.5015, 0.2412], ["In", "2a", 0.25, 0.25, 0.5813], ["Sn", "2b", 0.25, 0.75, 0.91]], "relaxed_in": "r²SCAN", "before_relaxation": {"source": "a calculated one from the Alexandria database", "space_group": "P2_1/m", "cell": {"a": 4.019, "b": 5.085, "c": 6.948, "beta": 90.6}, "sites": [["Ni", "4f", 0.2499, 0.0014, 0.2412], ["In", "2e", 0.7528, 0.25, 0.4198], ["Sn", "2e", 0.2525, 0.25, 0.9116]]}}, "notes_on_the_results": {"notes": ["The crystal's relaxation began in space group P2_1/m with 8 atoms in the primitive cell, and ended within 0.03 Å of the higher symmetry of space group Pmmn.", "The formation energy is relative to ferromagnetic fcc Ni, tetragonal In and grey Sn.", "The crystal lies 107 meV per atom above another structure of this formula, one from our own calculations in space group Pmm2. That structure has a formation energy of −0.242 eV per atom and 17.0 Å³ per atom, and is listed with 12 atoms in its primitive cell. On its own mesh of k-points, that structure's gap is zero in r²SCAN.", "No lower state came from starting with parallel spins."]}, "run_times": {"relaxation_and_ground_state": ["The learned potential PET-OMat, first guess at the structure, which DFT may not use (8 atoms): 8 s on 4 vCPUs (AMD EPYC).", "r²SCAN single point, 4 runs (8 atoms): from 18 s (224 k-points, light settings) to 39 s (224 k-points, spin-polarised, light settings) on 4 vCPUs (Intel Xeon), summing to 1.9 min.", "r²SCAN relaxation, 2 runs (8 atoms): 19 s (280 k-points, 10 steps) and 26 s (630 k-points, 7 steps) on 16 vCPUs (Intel Xeon).", "r²SCAN single point with band energies (8 atoms, 300 k-points, bands at 461 k-points): 29 s on 16 vCPUs (Intel Xeon).", "r²SCAN single point with density of states (8 atoms, 144 k-points, 1,152-point k-mesh for the density of states): 18 s on 16 vCPUs (Intel Xeon).", "r²SCAN+SOC single point with density of states (8 atoms, 144 k-points, 1,152-point k-mesh for the density of states): 92 s on 16 vCPUs (Intel Xeon).", "Together these used 57 vCPU-minutes."]}}